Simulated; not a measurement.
{"formula": "NaTl2GaF6", "space_group": "Fm-3m", "property": "electric field gradients and quadrupole couplings", "method": {"name": "r²SCAN", "program": "dft", "known_error": "In our tests on 74 crystals, 83 quadrupole couplings of various elements lay typically 10% from the measured ones, and within 25% four times in five, though small ones can be far off."}, "notes": ["The gradients are for atoms at rest. Vzz is the tensor's principal value of largest size.", "Spin–orbit coupling is left out, which can move the gradients at and beside Tl. In our tests it moved some heavy elements' by next to nothing, and Bi's in Bi₂Se₃ by over half.", "The remaining notes are on the crystal's structure and ground state.", "Without spin–orbit coupling, the gap in r²SCAN of a halide of Tl or Pb is typically about 10% too narrow.", "With spin–orbit coupling a gap in r²SCAN is usually too narrow, so it needn't be nearer the real one than the gap without."], "values": {"sites": {"Na": {"Vzz_1e21_V_per_m2": 0.0}, "Tl": {"Vzz_1e21_V_per_m2": 0.0}, "Ga": {"Vzz_1e21_V_per_m2": 0.0}, "F": {"Vzz_1e21_V_per_m2": 8.05, "asymmetry": 0.0, "Vzz_axis": "along ⟨100⟩ (towards a neighbouring Ga)"}}}, "structure": {"cell": {"a": 8.404}, "sites": [["Na", "4a", 0, 0, 0], ["Tl", "8c", 0.25, 0.25, 0.25], ["Ga", "4b", 0.5, 0.5, 0.5], ["F", "24e", 0.2733, 0, 0]], "relaxed_in": "r²SCAN", "starting_structure": "a calculated one from the Materials Project"}, "ground_state": {"method": "r²SCAN", "program": "dft", "energy_above_hull_meV_per_atom": 0, "magnetic_order": "none"}, "notes_on_the_results": {"notes": ["Among the atoms of F, Vzz lies along 3 different directions.", "By Löwdin's projections, F's p orbital along the axis of Vzz holds 1.82 electrons, and the two across it 1.92 each on average. These counts move charge from anions to cations, so they compare only between sites with like neighbours, and to about 0.03 electron. In our tests an imbalance of under 0.2 electron followed the gradient poorly."]}, "run_times": {"this_property": ["r²SCAN single point with electric field gradients (10 atoms, 7×7×7 k-mesh): 7 s on 4 vCPUs (Intel Xeon).", "r²SCAN single point (10 atoms, 7×7×7 k-mesh): 7 s on 4 vCPUs (Intel Xeon).", "Together these used 56 vCPU-seconds."]}}